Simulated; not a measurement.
{"formula": "SrLaRh2In4", "space_group": "Amm2", "property": "plasma frequency and Fermi velocity", "method": {"name": "r²SCAN", "program": "The DFT code and BoltzTraP2 26.3.1", "known_error": "In our tests on 28 metals, its plasma frequencies missed the measured ones by 13% in the median and were mostly too high, most of all in the magnets Fe and FeSn, at 1.7 and 2.6 times the measured."}, "notes": ["BoltzTraP2 interpolated the bands from 1260 irreducible k-points. The sums over the Fermi surface are at 300 K, without spin–orbit coupling. The plasma frequency is Drude's, unscreened. All electrons are taken to have one mean free path λ, which isn't calculated. Correlations that make electrons heavier are left out."], "values": {"plasma_frequency_eV": 3.69, "rms_fermi_velocity_1e5_m_per_s": 5.43, "resistivity_times_mean_free_path_1e-16_ohm_m2": 20.7, "lowest_plasma_frequency_eV": 3.57, "highest_plasma_frequency_eV": 3.92, "resistivity_times_mean_free_path_along_best_axis_1e-16_ohm_m2": 17.7, "resistivity_times_mean_free_path_along_worst_axis_1e-16_ohm_m2": 22.7}, "structure": {"cell": {"a": 8.005, "b": 4.504, "c": 10.427}, "sites": [["Sr", "2a", 0, 0, 0], ["La", "2b", 0.5, 0, 0.1182], ["Rh", "2a", 0, 0, 0.2762], ["Rh", "2b", 0.5, 0, 0.8589], ["In", "4c", 0.1972, 0, 0.7155], ["In", "4c", 0.3004, 0, 0.4079]], "relaxed_in": "r²SCAN", "starting_structure": "a calculated one from the Open Quantum Materials Database"}, "ground_state": {"method": "r²SCAN", "program": "dft", "energy_above_hull_meV_per_atom": 2, "magnetic_order": "none"}, "notes_on_the_results": {"notes": ["The plasma frequency is 3.92 eV along b, 3.58 along a and 3.57 along c, with a root mean square of 3.69. On their own k-mesh, these sums have 0.42 states per eV and atom at the Fermi level.", "The resistivity times λ is 17.7 × 10⁻¹⁶ Ω m² along b, 22.3 along a and 22.7 along c, with a harmonic mean of 20.7."]}, "run_times": {"this_property": ["r²SCAN single point with band energies (8 atoms, 240 k-points, bands at 75 k-points): 30 s on 4 vCPUs (AMD EPYC).", "r²SCAN single point with band energies, 6 runs (8 atoms, 240 k-points): from 21 s (bands at 200 k-points) to 50 s (bands at 1,260 k-points) on 16 vCPUs (AMD EPYC), summing to 3.3 min.", "BoltzTraP2, band interpolation and Boltzmann transport, 4 runs (8 atoms, 5 bands): from 4 s (75 irreducible k-points) to 11 s (1,260 irreducible k-points) on 4 vCPUs (AMD EPYC), summing to 28 s.", "Together these used 57 vCPU-minutes."]}}